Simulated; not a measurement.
{"formula": "Sr3BiO3Cl3", "space_group": "Pnma", "property": "effective masses", "method": {"name": "r²SCAN without spin–orbit coupling or phonons, as the bare bands' conductivity masses, averaged over each edge's carriers at 300 K", "program": "The DFT code and BoltzTraP2 26.3.1"}, "notes": ["A carrier's mass is the harmonic mean over directions.", "The distance to the next band is the least at one k-point, among the states within 0.1 eV of the edge.", "A density-of-states mass gives the effective density of states at 300 K, and can lie under the conductivity mass where a band isn't parabolic.", "Spin–orbit coupling on its heavy atoms can change the masses markedly.", "Coordinates of k are in the reciprocal axes of the conventional cell.", "The remaining notes are on the crystal's structure and ground state.", "With spin–orbit coupling a gap in r²SCAN is usually too narrow, so it needn't be nearer the real one than the gap without."], "caution": "Some of these results are doubtful; see the notes after them.", "values": {"electron_mass_mₑ": 6.9, "electron_masses_by_direction_mₑ": {"along a": 2.8, "along b": 18, "along c": 45}, "electron_density_of_states_mass_mₑ": 9.2, "effective_density_of_conduction_states_at_300_K_per_cm3": 7e+20, "conduction_bottom_at": "zone-boundary point k = (0, 0.5, 0.5)", "distance_to_the_next_conduction_band_eV": 0.0, "hole_mass_mₑ": 14, "hole_masses_by_direction_mₑ": {"along c": 10, "along b": 13, "along a": 24}, "hole_density_of_states_mass_mₑ": 9.9, "effective_density_of_valence_states_at_300_K_per_cm3": 7.8e+20, "valence_top_at": "Γ", "distance_to_the_next_valence_band_eV": 0.0}, "structure": {"cell": {"a": 6.696, "b": 11.484, "c": 11.662}, "sites": [["Sr", "4c", 0.1533, 0.25, 0.0306], ["Sr", "8d", 0.1685, 0.0704, 0.3907], ["Bi", "4c", 0.0979, 0.25, 0.6302], ["O", "4c", 0.2927, 0.25, 0.4925], ["O", "8d", 0.0773, 0.624, 0.4501], ["Cl", "4c", 0.4154, 0.25, 0.2301], ["Cl", "8d", 0.0994, 0.5061, 0.1431]], "relaxed_in": "r²SCAN", "starting_structure": "a calculated one from the Materials Project"}, "ground_state": {"method": "r²SCAN", "program": "dft", "energy_above_hull_meV_per_atom": 0, "magnetic_order": "none"}, "notes_on_the_results": {"notes": ["Two bands meet at the conduction bottom, to within 5 meV.", "The remaining notes are on the crystal's structure and ground state.", "The ground state's band edges weren't searched for again with spin–orbit coupling, so its gap with that may be too wide.", "Without spin–orbit coupling, a wide gap in r²SCAN of an oxide of Bi is typically within about 10% of the measured edge of absorption."], "on_the_method": {"known_error": "We have no test on bands as narrow as its electrons' and holes', whose masses depend strongly on the functional, and whose real carriers often hop as small polarons."}}, "run_times": {"this_property": ["r²SCAN single point with band energies, 5 runs (40 atoms, 12 k-points): from 21 s (bands at 18 k-points) to 3.1 min (bands at 320 k-points) on 16 vCPUs (AMD EPYC), summing to 8.8 min.", "r²SCAN single point with band energies (40 atoms, 12 k-points, bands at 1 k-point): 34 s on 4 vCPUs (AMD EPYC).", "BoltzTraP2, band interpolation and Boltzmann transport (40 atoms, 16 bands, 246 irreducible k-points): 5 s on 4 vCPUs (AMD EPYC).", "Together these used 2.4 vCPU-hours."]}}